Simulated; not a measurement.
{"formula": "CsPbCl3", "space_group": "Pm-3m", "property": "the elastic constants, and the bulk, shear and Young's moduli", "method": {"name": "small strains, starting from the crystal as relaxed in MS2", "program": "VASP 6.6.1", "run_in": "MS2", "as_run": ["VASP strained the relaxed crystal, in MS2."], "in_general": "The cell is strained slightly along each independent direction, its atoms are relaxed, and the elastic constants are read from the stresses, in the ground state's own method and magnetic order. The moduli are Hill's means for a dense polycrystal at 0 K. They say how a perfect crystal gives at first, and nothing of when it yields or breaks. Our DFT code, VASP or ABINIT gives the forces and stresses, and our own scripts fit the constants to them. Outside our DFT code they also relax the atoms, and they correct VASP's stress for its cutoff."}, "notes": ["VASP strained the relaxed crystal, in MS2."], "caution": "Some of these results are doubtful; see the notes after them.", "values": {"bulk_modulus_in_GPa": 25, "shear_modulus_in_GPa": 10, "Young's_modulus_in_GPa": 27}, "structure": {"cell": {"a": 5.659}, "sites": [["Cs", "1a", 0, 0, 0], ["Pb", "1b", 0.5, 0.5, 0.5], ["Cl", "3c", 0, 0.5, 0.5]], "relaxed_in": "MS2", "starting_structure": "a calculated one from the Materials Project"}, "notes_on_the_results": {"notes": ["Elastic constants in GPa (atoms relaxed under strains of about 1%): C₁₁ = 57.4, C₁₂ = 8.7, C₄₄ = 5.4.", "A polycrystal, by Hill's mean: bulk modulus 24.9 GPa, shear modulus 10.4 GPa, Young's modulus 27.4 GPa, Poisson's ratio 0.32. The crystal is so anisotropic that the mean is only a rough guide, since Reuss's and Voigt's bounds put the shear modulus between 7.8 and 13.0 GPa."]}, "run_times": {"this_calculation": ["The learned potential PET-OMat, finite-difference Hessian to precondition DFT's relaxation, 2 runs (5 atoms): 1 s each on 4 vCPUs (Intel Xeon).", "VASP, MS2 relaxation in a fixed cell for the elastic constants, 2 runs (5 atoms, 5×5×5 k-mesh, 1 step): 46 to 79 s each on 16 vCPUs (Intel Xeon).", "Together these used 33 vCPU-minutes."]}}